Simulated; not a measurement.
{"material": "amorphous Sr₀.₆La₀.₄O₁.₂ on 4H-SiC", "family": "amorphous insulators on GaN and silicon carbide", "design": {"channel": "4H-SiC", "host": "Sr", "guest": "La", "share": 0.4, "nitrogen": 0}, "what": "one periodic stack of amorphous Sr₀.₆La₀.₄O₁.₂ and 4H-SiC(0001), with two interfaces", "formula": "La16Sr24C120H24O60Si120", "method": "Quenched from the melt with the learned potential PET-MAD, and partly relaxed in r²SCAN with the channel's inner planes held. The barriers use this stack's line-up, HSE06 edges for the channel, and dielectric-dependent PBE0 edges for the vibrating glass. The channel is two mirrored halves, whose backs are capped with hydrogen and face each other across a gap.", "check_against_measurements": {"summary": "Barriers for holes were compared with 18 photoemission values from three groups, mostly of simple oxides on GaN. A change of insulator within one group's values was 0.63 eV off, against 1.03 eV for predicting no change, but among the metal oxides alone it was hardly better than predicting no change. Barriers for electrons failed the same check (1.6 eV off, no better than no change), and oxynitrides, the interface's own dipole and the other properties are unchecked.", "properties": {"barrier for holes": {"bar": "missed, with an error in a change of 0.63 eV, where 0.5 was allowed and predicting no change gives 1.03", "least_change_taken_as_resolved": "0.65 eV"}}, "failed": {"barrier for electrons": "an error in a change of 1.63 eV, against a bar of 0.50 and 1.60 for predicting no change"}}, "known_limit": "Against 12 measured cases on GaN and SiC, ten of this method's conduction edges were within about 0.8 eV, as often high as low. MgO's was about 3 eV too low, and that of an oxide of Al and Ti 1.5 eV too high. So a change in the barrier for electrons between insulators was no better than predicting none.", "caveats": ["By our own rule, a cell is partly crystallised if its cations' strongest Bragg peak is over half a perfect crystal's. Glassy ones have 0.15 to 0.4 of it, and some lie between.", "The hybrid's gaps of these glasses can miss those of real films by about 2 eV either way. Silica's is 9.9 eV against a measured 8.9 (Afanas'ev and Stesmans, 2000), and MgO's barriers on GaN are 2.3 eV for holes and 0.1 for electrons, against a measured 1.2 and 2.8 (Supardan and colleagues, 2019)."], "quench_ps": 13.8, "partly_crystallised": false, "strongest_bragg_peak_of_the_cations": 0.376, "barriers_ev": {"electrons": -0.228, "holes": 1.544}, "r2scan_gap_at_one_k_point_ev": 0.91, "largest_force_left_ev_angstrom": 0.142, "structure_from_learned_potential": {"lattice_angstrom": [[9.228, 5.328, 0.0], [-9.228, 5.328, 0.0], [0.0, 0.0, 49.029]], "sites_fractional": [["Si", 0.0077, 0.5, 0.5593], ["Si", 0.1667, 0.8332, 0.5596], ["Si", 0.9976, 0.9997, 0.5614], ["Si", 0.1714, 0.3349, 0.5599], ["Si", 0.3352, 0.6666, 0.5479], ["Si", 0.3314, 0.1651, 0.5601], ["Si", 0.507, 0.5081, 0.5607], ["Si", 0.6644, 0.8378, 0.5605], ["Si", 0.492, 0.997, 0.56], ["Si", 0.6639, 0.3313, 0.561], ["Si", 0.837, 0.6654, 0.5602], ["Si", 0.836, 0.1709, 0.5605], ["C", 0.1679, 0.668, 0.545], ["C", 0.3308, 1.0, 0.546], ["C", 0.1653, 0.1658, 0.5471], ["C", 0.3372, 0.4997, 0.5458], ["C", 0.5007, 0.8359, 0.5452], ["C", 0.4998, 0.3359, 0.5475], ["C", 0.6709, 0.6719, 0.5472], ["C", 0.8328, 0.002, 0.5474], ["C", 0.6642, 0.1646, 0.5477], ["C", 0.8356, 0.4971, 0.5473], ["C", 0.0006, 0.8341, 0.5471], ["C", 0.004, 0.3336, 0.5464], ["Si", 0.1654, 0.667, 0.5063], ["Si", 0.3328, 0.0007, 0.5078], ["Si", 0.1657, 0.1657, 0.5083], ["Si", 0.334, 0.4984, 0.5067], ["Si", 0.5016, 0.8353, 0.5065], ["Si", 0.5004, 0.3339, 0.5085], ["Si", 0.6681, 0.6677, 0.5083], ["Si", 0.8338, 0.0004, 0.5085], ["Si", 0.6661, 0.1667, 0.5085], ["Si", 0.8331, 0.4988, 0.5084], ["Si", 1.0, 0.8342, 0.5083], ["Si", 0.9999, 0.3324, 0.5079], ["C", 0.1667, 0.5, 0.4949], ["C", 0.3333, 0.8333, 0.4949], ["C", 0.1667, 1.0, 0.4949], ["C", 0.3333, 0.3333, 0.4949], ["C", 0.5, 0.6667, 0.4949], ["C", 0.5, 0.1667, 0.4949], ["C", 0.6667, 0.5, 0.4949], ["C", 0.8333, 0.8333, 0.4949], ["C", 0.6667, 1.0, 0.4949], ["C", 0.8333, 0.3333, 0.4949], ["C", 0.0, 0.6667, 0.4949], ["C", 0.0, 0.1667, 0.4949], ["Si", 0.1667, 0.5, 0.4562], ["Si", 0.3333, 0.8333, 0.4562], ["Si", 0.1667, 1.0, 0.4562], ["Si", 0.3333, 0.3333, 0.4562], ["Si", 0.5, 0.6667, 0.4562], ["Si", 0.5, 0.1667, 0.4562], ["Si", 0.6667, 0.5, 0.4562], ["Si", 0.8333, 0.8333, 0.4562], ["Si", 0.6667, 1.0, 0.4562], ["Si", 0.8333, 0.3333, 0.4562], ["Si", 0.0, 0.6667, 0.4562], ["Si", 0.0, 0.1667, 0.4562], ["C", 0.1667, 0.6667, 0.4434], ["C", 0.3333, 0.0, 0.4434], ["C", 0.1667, 0.1667, 0.4434], ["C", 0.3333, 0.5, 0.4434], ["C", 0.5, 0.8333, 0.4434], ["C", 0.5, 0.3333, 0.4434], ["C", 0.6667, 0.6667, 0.4434], ["C", 0.8333, 0.0, 0.4434], ["C", 0.6667, 0.1667, 0.4434], ["C", 0.8333, 0.5, 0.4434], ["C", 0.0, 0.8333, 0.4434], ["C", 0.0, 0.3333, 0.4434], ["Si", 0.1667, 0.6667, 0.4049], ["Si", 0.3333, 0.0, 0.4049], ["Si", 0.1667, 0.1667, 0.4049], ["Si", 0.3333, 0.5, 0.4049], ["Si", 0.5, 0.8333, 0.4049], ["Si", 0.5, 0.3333, 0.4049], ["Si", 0.6667, 0.6667, 0.4049], ["Si", 0.8333, 0.0, 0.4049], ["Si", 0.6667, 0.1667, 0.4049], ["Si", 0.8333, 0.5, 0.4049], ["Si", 0.0, 0.8333, 0.4049], ["Si", 0.0, 0.3333, 0.4049], ["C", 1.0, 0.5, 0.3921], ["C", 0.1667, 0.8333, 0.3921], ["C", 0.0, 0.0, 0.3921], ["C", 0.1667, 0.3333, 0.3921], ["C", 0.3333, 0.6667, 0.3921], ["C", 0.3333, 0.1667, 0.3921], ["C", 0.5, 0.5, 0.3921], ["C", 0.6667, 0.8333, 0.3921], ["C", 0.5, 1.0, 0.3921], ["C", 0.6667, 0.3333, 0.3921], ["C", 0.8333, 0.6667, 0.3921], ["C", 0.8333, 0.1667, 0.3921], ["Si", 1.0, 0.5, 0.3535], ["Si", 0.1667, 0.8333, 0.3535], ["Si", 0.0, 0.0, 0.3535], ["Si", 0.1667, 0.3333, 0.3535], ["Si", 0.3333, 0.6667, 0.3535], ["Si", 0.3333, 0.1667, 0.3535], ["Si", 0.5, 0.5, 0.3535], ["Si", 0.6667, 0.8333, 0.3535], ["Si", 0.5, 1.0, 0.3535], ["Si", 0.6667, 0.3333, 0.3535], ["Si", 0.8333, 0.6667, 0.3535], ["Si", 0.8333, 0.1667, 0.3535], ["C", 0.1667, 0.6667, 0.3407], ["C", 0.3333, 0.0, 0.3407], ["C", 0.1667, 0.1667, 0.3407], ["C", 0.3333, 0.5, 0.3407], ["C", 0.5, 0.8333, 0.3407], ["C", 0.5, 0.3333, 0.3407], ["C", 0.6667, 0.6667, 0.3407], ["C", 0.8333, 0.0, 0.3407], ["C", 0.6667, 0.1667, 0.3407], ["C", 0.8333, 0.5, 0.3407], ["C", 0.0, 0.8333, 0.3407], ["C", 0.0, 0.3333, 0.3407], ["H", 0.1667, 0.6667, 0.3188], ["H", 0.3333, 0.0, 0.3188], ["H", 0.1667, 0.1667, 0.3188], ["H", 0.3333, 0.5, 0.3188], ["H", 0.5, 0.8333, 0.3188], ["H", 0.5, 0.3333, 0.3188], ["H", 0.6667, 0.6667, 0.3188], ["H", 0.8333, 0.0, 0.3188], ["H", 0.6667, 0.1667, 0.3188], ["H", 0.8333, 0.5, 0.3188], ["H", 0.0, 0.8333, 0.3188], ["H", 0.0, 0.3333, 0.3188], ["Si", 0.001, 0.5018, 0.9998], ["Si", 0.1725, 0.8356, 0.9987], ["Si", 0.9984, 0.0001, 0.9971], ["Si", 0.1616, 0.3332, 0.9981], ["Si", 0.3326, 0.6643, 0.0094], ["Si", 0.3373, 0.1668, 0.999], ["Si", 0.4976, 0.496, 0.997], ["Si", 0.6596, 0.8316, 0.9978], ["Si", 0.5, 0.0037, 0.0011], ["Si", 0.6682, 0.3377, 0.9992], ["Si", 0.8321, 0.6671, 0.0078], ["Si", 0.8313, 0.1687, 0.9979], ["C", 0.1664, 0.6677, 0.0136], ["C", 0.3322, 0.9998, 0.0135], ["C", 0.1659, 0.1666, 0.0111], ["C", 0.3329, 0.4966, 0.0126], ["C", 0.4992, 0.8342, 0.0139], ["C", 0.5009, 0.3353, 0.0125], ["C", 0.6633, 0.6662, 0.0117], ["C", 0.8301, 0.9983, 0.0109], ["C", 0.6673, 0.1699, 0.0128], ["C", 0.8351, 0.5014, 0.0137], ["C", 0.0026, 0.8348, 0.0118], ["C", 0.998, 0.3342, 0.0125], ["Si", 0.1662, 0.667, 0.0523], ["Si", 0.3332, 0.0005, 0.0514], ["Si", 0.166, 0.1666, 0.0502], ["Si", 0.3329, 0.4977, 0.0518], ["Si", 0.501, 0.8348, 0.0524], ["Si", 0.4999, 0.3333, 0.0508], ["Si", 0.6654, 0.6664, 0.0515], ["Si", 0.8331, 0.0003, 0.0501], ["Si", 0.6669, 0.1676, 0.051], ["Si", 0.8332, 0.4989, 0.0522], ["Si", 0.0016, 0.8351, 0.0515], ["Si", 0.9992, 0.3326, 0.0508], ["C", 0.1667, 0.5, 0.0641], ["C", 0.3333, 0.8333, 0.0641], ["C", 0.1667, 1.0, 0.0641], ["C", 0.3333, 0.3333, 0.0641], ["C", 0.5, 0.6667, 0.0641], ["C", 0.5, 0.1667, 0.0641], ["C", 0.6667, 0.5, 0.0641], ["C", 0.8333, 0.8333, 0.0641], ["C", 0.6667, 1.0, 0.0641], ["C", 0.8333, 0.3333, 0.0641], ["C", 0.0, 0.6667, 0.0641], ["C", 0.0, 0.1667, 0.0641], ["Si", 0.1667, 0.5, 0.1027], ["Si", 0.3333, 0.8333, 0.1027], ["Si", 0.1667, 1.0, 0.1027], ["Si", 0.3333, 0.3333, 0.1027], ["Si", 0.5, 0.6667, 0.1027], ["Si", 0.5, 0.1667, 0.1027], ["Si", 0.6667, 0.5, 0.1027], ["Si", 0.8333, 0.8333, 0.1027], ["Si", 0.6667, 1.0, 0.1027], ["Si", 0.8333, 0.3333, 0.1027], ["Si", 0.0, 0.6667, 0.1027], ["Si", 0.0, 0.1667, 0.1027], ["C", 0.1667, 0.6667, 0.1156], ["C", 0.3333, 0.0, 0.1156], ["C", 0.1667, 0.1667, 0.1156], ["C", 0.3333, 0.5, 0.1156], ["C", 0.5, 0.8333, 0.1156], ["C", 0.5, 0.3333, 0.1156], ["C", 0.6667, 0.6667, 0.1156], ["C", 0.8333, 0.0, 0.1156], ["C", 0.6667, 0.1667, 0.1156], ["C", 0.8333, 0.5, 0.1156], ["C", 0.0, 0.8333, 0.1156], ["C", 0.0, 0.3333, 0.1156], ["Si", 0.1667, 0.6667, 0.1541], ["Si", 0.3333, 0.0, 0.1541], ["Si", 0.1667, 0.1667, 0.1541], ["Si", 0.3333, 0.5, 0.1541], ["Si", 0.5, 0.8333, 0.1541], ["Si", 0.5, 0.3333, 0.1541], ["Si", 0.6667, 0.6667, 0.1541], ["Si", 0.8333, 0.0, 0.1541], ["Si", 0.6667, 0.1667, 0.1541], ["Si", 0.8333, 0.5, 0.1541], ["Si", 0.0, 0.8333, 0.1541], ["Si", 0.0, 0.3333, 0.1541], ["C", 1.0, 0.5, 0.1668], ["C", 0.1667, 0.8333, 0.1668], ["C", 0.0, 0.0, 0.1668], ["C", 0.1667, 0.3333, 0.1668], ["C", 0.3333, 0.6667, 0.1668], ["C", 0.3333, 0.1667, 0.1668], ["C", 0.5, 0.5, 0.1668], ["C", 0.6667, 0.8333, 0.1668], ["C", 0.5, 1.0, 0.1668], ["C", 0.6667, 0.3333, 0.1668], ["C", 0.8333, 0.6667, 0.1668], ["C", 0.8333, 0.1667, 0.1668], ["Si", 1.0, 0.5, 0.2054], ["Si", 0.1667, 0.8333, 0.2054], ["Si", 0.0, 0.0, 0.2054], ["Si", 0.1667, 0.3333, 0.2054], ["Si", 0.3333, 0.6667, 0.2054], ["Si", 0.3333, 0.1667, 0.2054], ["Si", 0.5, 0.5, 0.2054], ["Si", 0.6667, 0.8333, 0.2054], ["Si", 0.5, 1.0, 0.2054], ["Si", 0.6667, 0.3333, 0.2054], ["Si", 0.8333, 0.6667, 0.2054], ["Si", 0.8333, 0.1667, 0.2054], ["C", 0.1667, 0.6667, 0.2183], ["C", 0.3333, 0.0, 0.2183], ["C", 0.1667, 0.1667, 0.2183], ["C", 0.3333, 0.5, 0.2183], ["C", 0.5, 0.8333, 0.2183], ["C", 0.5, 0.3333, 0.2183], ["C", 0.6667, 0.6667, 0.2183], ["C", 0.8333, 0.0, 0.2183], ["C", 0.6667, 0.1667, 0.2183], ["C", 0.8333, 0.5, 0.2183], ["C", 0.0, 0.8333, 0.2183], ["C", 0.0, 0.3333, 0.2183], ["H", 0.1667, 0.6667, 0.2401], ["H", 0.3333, 0.0, 0.2401], ["H", 0.1667, 0.1667, 0.2401], ["H", 0.3333, 0.5, 0.2401], ["H", 0.5, 0.8333, 0.2401], ["H", 0.5, 0.3333, 0.2401], ["H", 0.6667, 0.6667, 0.2401], ["H", 0.8333, 0.0, 0.2401], ["H", 0.6667, 0.1667, 0.2401], ["H", 0.8333, 0.5, 0.2401], ["H", 0.0, 0.8333, 0.2401], ["H", 0.0, 0.3333, 0.2401], ["O", 0.4733, 0.8744, 0.7858], ["O", 0.987, 0.2175, 0.7964], ["La", 0.2918, 0.328, 0.693], ["La", 0.1591, 0.4328, 0.8161], ["O", 0.0966, 0.5893, 0.7869], ["La", 0.0353, 0.0191, 0.8035], ["O", 0.1585, 0.344, 0.9655], ["O", 0.5232, 0.3292, 0.9036], ["O", 0.7146, 0.5346, 0.7705], ["O", 0.7802, 0.7487, 0.913], ["O", 0.3726, 0.5067, 0.7918], ["Sr", 0.7634, 0.7755, 0.6221], ["O", 0.3074, 0.8153, 0.7222], ["O", 0.0412, 0.5137, 0.5919], ["Sr", 0.3064, 0.7128, 0.61], ["O", 0.8313, 0.1748, 0.9651], ["O", 0.847, 0.1874, 0.5938], ["O", 0.236, 0.2037, 0.6496], ["O", 0.6414, 0.8469, 0.593], ["O", 0.0031, 0.4502, 0.8539], ["Sr", 0.4985, 0.7526, 0.6899], ["La", 0.9867, 0.3676, 0.9314], ["O", 0.0078, 0.5239, 0.9675], ["La", 0.6995, 0.5298, 0.6864], ["La", 0.7484, 0.4092, 0.8765], ["O", 0.6373, 0.2158, 0.8439], ["O", 0.1426, 0.9282, 0.687], ["O", 0.2577, 0.5805, 0.9141], ["La", 0.5562, 0.0083, 0.8713], ["O", 0.4325, 0.9186, 0.9133], ["Sr", 0.9516, 0.198, 0.8655], ["O", 0.3546, 0.1626, 0.9666], ["O", 0.873, 0.6602, 0.6551], ["O", 0.4973, 0.9929, 0.9686], ["O", 0.656, 0.3278, 0.5946], ["Sr", 0.8291, 0.2568, 0.6861], ["Sr", 0.7482, 0.7643, 0.7548], ["O", 0.7299, 0.7556, 0.7041], ["O", 0.9831, 0.968, 0.7484], ["Sr", 0.3145, 0.6502, 0.7564], ["Sr", 0.8046, 0.9745, 0.9333], ["O", 0.7034, 0.5727, 0.8498], ["La", 0.1765, 0.6571, 0.8775], ["La", 0.9407, 0.9578, 0.688], ["O", 0.0347, 0.2063, 0.7013], ["O", 0.7587, 0.2036, 0.7582], ["La", 0.4579, 0.344, 0.6241], ["Sr", 0.1965, 0.9674, 0.7382], ["La", 0.5529, 0.1785, 0.9355], ["Sr", 0.722, 0.0836, 0.8038], ["Sr", 0.855, 0.5784, 0.8133], ["Sr", 0.2049, 0.1944, 0.936], ["Sr", 0.6503, 0.0489, 0.6229], ["Sr", 0.1014, 0.6802, 0.6823], ["La", 0.2611, 0.8394, 0.811], ["O", 0.6878, 0.3589, 0.9669], ["Sr", 0.5495, 0.7102, 0.82], ["O", 0.3271, 0.1566, 0.5934], ["La", 0.4154, 0.0462, 0.6796], ["O", 0.6131, 0.2823, 0.6586], ["O", 0.4875, 0.5088, 0.6652], ["O", 0.6225, 0.8132, 0.9659], ["O", 0.7293, 0.9549, 0.8563], ["O", 0.7797, 0.8811, 0.7983], ["O", 0.1671, 0.8134, 0.5922], ["O", 0.7401, 0.2117, 0.9031], ["O", 0.842, 0.0086, 0.65], ["O", 0.9965, 0.9855, 0.9642], ["La", 0.8625, 0.4788, 0.6214], ["O", 0.3945, 0.1997, 0.7195], ["O", 0.3184, 0.6699, 0.8407], ["O", 0.8806, 0.4915, 0.7069], ["O", 0.3346, 0.9544, 0.8523], ["O", 0.195, 0.3511, 0.5927], ["O", 0.4897, 0.4982, 0.9648], ["O", 0.1776, 0.8225, 0.9661], ["O", 0.9901, 0.4018, 0.6497], ["Sr", 0.3805, 0.1928, 0.8394], ["O", 0.9608, 0.5618, 0.9059], ["Sr", 0.5374, 0.555, 0.9181], ["Sr", 0.4539, 0.3838, 0.7614], ["O", 0.5987, 0.0275, 0.6977], ["O", 0.1539, 0.1998, 0.8396], ["O", 0.3541, 0.8259, 0.6552], ["Sr", 0.5247, 0.0398, 0.7448], ["La", 0.0355, 0.2299, 0.6263], ["La", 0.3571, 0.763, 0.9467], ["O", 0.3872, 0.5132, 0.7259], ["O", 0.9911, 0.9973, 0.595], ["O", 0.4666, 0.9681, 0.5924], ["O", 0.0109, 0.184, 0.9109], ["Sr", 0.8499, 0.8114, 0.8657], ["O", 0.5109, 0.5261, 0.5938], ["Sr", 0.9317, 0.6933, 0.9422], ["O", 0.0255, 0.816, 0.8267], ["Sr", 0.9643, 0.1809, 0.7484], ["Sr", 0.1576, 0.9693, 0.6232], ["Sr", 0.8772, 0.4601, 0.754], ["O", 0.842, 0.6563, 0.5932], ["O", 0.2815, 0.0601, 0.7897]]}, "structure_after_r2scan": {"lattice_angstrom": [[9.228, 5.328, 0.0], [-9.228, 5.328, 0.0], [0.0, 0.0, 49.029]], "sites_fractional": [["Si", 0.0063, 0.4992, 0.5591], ["Si", 0.1678, 0.8337, 0.5587], ["Si", 0.9976, 0.0014, 0.5601], ["Si", 0.1695, 0.3333, 0.5598], ["Si", 0.3349, 0.6661, 0.5481], ["Si", 0.3284, 0.1615, 0.5596], ["Si", 0.5058, 0.5062, 0.5603], ["Si", 0.6652, 0.8357, 0.56], ["Si", 0.4934, 0.9973, 0.56], ["Si", 0.6621, 0.3306, 0.5604], ["Si", 0.8378, 0.6665, 0.5605], ["Si", 0.8339, 0.1694, 0.5601], ["C", 0.1673, 0.6667, 0.5448], ["C", 0.3321, 0.9995, 0.5456], ["C", 0.1655, 0.1663, 0.5463], ["C", 0.3361, 0.4993, 0.5458], ["C", 0.5006, 0.8349, 0.5452], ["C", 0.4976, 0.3339, 0.5474], ["C", 0.6708, 0.6702, 0.5471], ["C", 0.8314, 0.0012, 0.5468], ["C", 0.664, 0.1649, 0.5473], ["C", 0.8347, 0.4975, 0.5474], ["C", 0.0007, 0.8344, 0.5468], ["C", 0.0026, 0.3328, 0.5464], ["Si", 0.1655, 0.6668, 0.5063], ["Si", 0.3331, 0.0007, 0.5077], ["Si", 0.1657, 0.166, 0.5081], ["Si", 0.3338, 0.4983, 0.5067], ["Si", 0.5014, 0.835, 0.5065], ["Si", 0.4998, 0.3334, 0.5085], ["Si", 0.6684, 0.6675, 0.5084], ["Si", 0.8333, 0.0001, 0.5083], ["Si", 0.6659, 0.1666, 0.5085], ["Si", 0.833, 0.4988, 0.5085], ["Si", 0.0, 0.8342, 0.5083], ["Si", 0.9996, 0.3321, 0.508], ["C", 0.1667, 0.5, 0.4949], ["C", 0.3333, 0.8333, 0.4949], ["C", 0.1667, 1.0, 0.4949], ["C", 0.3333, 0.3333, 0.4949], ["C", 0.5, 0.6667, 0.4949], ["C", 0.5, 0.1667, 0.4949], ["C", 0.6667, 0.5, 0.4949], ["C", 0.8333, 0.8333, 0.4949], ["C", 0.6667, 1.0, 0.4949], ["C", 0.8333, 0.3333, 0.4949], ["C", 0.0, 0.6667, 0.4949], ["C", 0.0, 0.1667, 0.4949], ["Si", 0.1667, 0.5, 0.4562], ["Si", 0.3333, 0.8333, 0.4562], ["Si", 0.1667, 1.0, 0.4562], ["Si", 0.3333, 0.3333, 0.4562], ["Si", 0.5, 0.6667, 0.4562], ["Si", 0.5, 0.1667, 0.4562], ["Si", 0.6667, 0.5, 0.4562], ["Si", 0.8333, 0.8333, 0.4562], ["Si", 0.6667, 1.0, 0.4562], ["Si", 0.8333, 0.3333, 0.4562], ["Si", 0.0, 0.6667, 0.4562], ["Si", 0.0, 0.1667, 0.4562], ["C", 0.1667, 0.6667, 0.4434], ["C", 0.3333, 0.0, 0.4434], ["C", 0.1667, 0.1667, 0.4434], ["C", 0.3333, 0.5, 0.4434], ["C", 0.5, 0.8333, 0.4434], ["C", 0.5, 0.3333, 0.4434], ["C", 0.6667, 0.6667, 0.4434], ["C", 0.8333, 0.0, 0.4434], ["C", 0.6667, 0.1667, 0.4434], ["C", 0.8333, 0.5, 0.4434], ["C", 0.0, 0.8333, 0.4434], ["C", 0.0, 0.3333, 0.4434], ["Si", 0.1667, 0.6667, 0.4049], ["Si", 0.3333, 0.0, 0.4049], ["Si", 0.1667, 0.1667, 0.4049], ["Si", 0.3333, 0.5, 0.4049], ["Si", 0.5, 0.8333, 0.4049], ["Si", 0.5, 0.3333, 0.4049], ["Si", 0.6667, 0.6667, 0.4049], ["Si", 0.8333, 0.0, 0.4049], ["Si", 0.6667, 0.1667, 0.4049], ["Si", 0.8333, 0.5, 0.4049], ["Si", 0.0, 0.8333, 0.4049], ["Si", 0.0, 0.3333, 0.4049], ["C", 1.0, 0.5, 0.3921], ["C", 0.1667, 0.8333, 0.3921], ["C", 0.0, 0.0, 0.3921], ["C", 0.1667, 0.3333, 0.3921], ["C", 0.3333, 0.6667, 0.3921], ["C", 0.3333, 0.1667, 0.3921], ["C", 0.5, 0.5, 0.3921], ["C", 0.6667, 0.8333, 0.3921], ["C", 0.5, 1.0, 0.3921], ["C", 0.6667, 0.3333, 0.3921], ["C", 0.8333, 0.6667, 0.3921], ["C", 0.8333, 0.1667, 0.3921], ["Si", 1.0, 0.5, 0.3535], ["Si", 0.1667, 0.8333, 0.3535], ["Si", 0.0, 0.0, 0.3535], ["Si", 0.1667, 0.3333, 0.3535], ["Si", 0.3333, 0.6667, 0.3535], ["Si", 0.3333, 0.1667, 0.3535], ["Si", 0.5, 0.5, 0.3535], ["Si", 0.6667, 0.8333, 0.3535], ["Si", 0.5, 1.0, 0.3535], ["Si", 0.6667, 0.3333, 0.3535], ["Si", 0.8333, 0.6667, 0.3535], ["Si", 0.8333, 0.1667, 0.3535], ["C", 0.1667, 0.6667, 0.3407], ["C", 0.3333, 0.0, 0.3407], ["C", 0.1667, 0.1667, 0.3407], ["C", 0.3333, 0.5, 0.3407], ["C", 0.5, 0.8333, 0.3407], ["C", 0.5, 0.3333, 0.3407], ["C", 0.6667, 0.6667, 0.3407], ["C", 0.8333, 0.0, 0.3407], ["C", 0.6667, 0.1667, 0.3407], ["C", 0.8333, 0.5, 0.3407], ["C", 0.0, 0.8333, 0.3407], ["C", 0.0, 0.3333, 0.3407], ["H", 0.1667, 0.6667, 0.3188], ["H", 0.3333, 0.0, 0.3188], ["H", 0.1667, 0.1667, 0.3188], ["H", 0.3333, 0.5, 0.3188], ["H", 0.5, 0.8333, 0.3188], ["H", 0.5, 0.3333, 0.3188], ["H", 0.6667, 0.6667, 0.3188], ["H", 0.8333, 0.0, 0.3188], ["H", 0.6667, 0.1667, 0.3188], ["H", 0.8333, 0.5, 0.3188], ["H", 0.0, 0.8333, 0.3188], ["H", 0.0, 0.3333, 0.3188], ["Si", 0.001, 0.5017, 0.9995], ["Si", 0.1749, 0.8356, 0.9984], ["Si", 0.9998, 0.0002, 0.9968], ["Si", 0.1617, 0.3341, 0.9982], ["Si", 0.3331, 0.6644, 0.0094], ["Si", 0.3382, 0.1663, 0.9986], ["Si", 0.4968, 0.4949, 0.9974], ["Si", 0.6606, 0.8303, 0.9977], ["Si", 0.5003, 0.0027, 0.0009], ["Si", 0.6675, 0.337, 0.9991], ["Si", 0.8323, 0.6665, 0.0079], ["Si", 0.8311, 0.1684, 0.9975], ["C", 0.1669, 0.6671, 0.0135], ["C", 0.3331, 0.9998, 0.0133], ["C", 0.1669, 0.167, 0.0108], ["C", 0.3325, 0.4968, 0.0128], ["C", 0.5003, 0.8336, 0.0138], ["C", 0.5005, 0.3345, 0.0125], ["C", 0.6635, 0.6653, 0.0118], ["C", 0.831, 0.9983, 0.0105], ["C", 0.6674, 0.1693, 0.0126], ["C", 0.8348, 0.5009, 0.0135], ["C", 0.0032, 0.8342, 0.0113], ["C", 0.9974, 0.3337, 0.0123], ["Si", 0.1662, 0.6668, 0.0522], ["Si", 0.3333, 0.0005, 0.0511], ["Si", 0.166, 0.1667, 0.0499], ["Si", 0.3327, 0.4976, 0.0518], ["Si", 0.5011, 0.8347, 0.0523], ["Si", 0.4998, 0.333, 0.0506], ["Si", 0.6656, 0.6662, 0.0515], ["Si", 0.8332, 0.0002, 0.0498], ["Si", 0.6667, 0.1675, 0.0508], ["Si", 0.8329, 0.4986, 0.0521], ["Si", 0.0016, 0.8349, 0.0514], ["Si", 0.999, 0.3325, 0.0506], ["C", 0.1667, 0.5, 0.0641], ["C", 0.3333, 0.8333, 0.0641], ["C", 0.1667, 1.0, 0.0641], ["C", 0.3333, 0.3333, 0.0641], ["C", 0.5, 0.6667, 0.0641], ["C", 0.5, 0.1667, 0.0641], ["C", 0.6667, 0.5, 0.0641], ["C", 0.8333, 0.8333, 0.0641], ["C", 0.6667, 1.0, 0.0641], ["C", 0.8333, 0.3333, 0.0641], ["C", 0.0, 0.6667, 0.0641], ["C", 0.0, 0.1667, 0.0641], ["Si", 0.1667, 0.5, 0.1027], ["Si", 0.3333, 0.8333, 0.1027], ["Si", 0.1667, 1.0, 0.1027], ["Si", 0.3333, 0.3333, 0.1027], ["Si", 0.5, 0.6667, 0.1027], ["Si", 0.5, 0.1667, 0.1027], ["Si", 0.6667, 0.5, 0.1027], ["Si", 0.8333, 0.8333, 0.1027], ["Si", 0.6667, 1.0, 0.1027], ["Si", 0.8333, 0.3333, 0.1027], ["Si", 0.0, 0.6667, 0.1027], ["Si", 0.0, 0.1667, 0.1027], ["C", 0.1667, 0.6667, 0.1156], ["C", 0.3333, 0.0, 0.1156], ["C", 0.1667, 0.1667, 0.1156], ["C", 0.3333, 0.5, 0.1156], ["C", 0.5, 0.8333, 0.1156], ["C", 0.5, 0.3333, 0.1156], ["C", 0.6667, 0.6667, 0.1156], ["C", 0.8333, 0.0, 0.1156], ["C", 0.6667, 0.1667, 0.1156], ["C", 0.8333, 0.5, 0.1156], ["C", 0.0, 0.8333, 0.1156], ["C", 0.0, 0.3333, 0.1156], ["Si", 0.1667, 0.6667, 0.1541], ["Si", 0.3333, 0.0, 0.1541], ["Si", 0.1667, 0.1667, 0.1541], ["Si", 0.3333, 0.5, 0.1541], ["Si", 0.5, 0.8333, 0.1541], ["Si", 0.5, 0.3333, 0.1541], ["Si", 0.6667, 0.6667, 0.1541], ["Si", 0.8333, 0.0, 0.1541], ["Si", 0.6667, 0.1667, 0.1541], ["Si", 0.8333, 0.5, 0.1541], ["Si", 0.0, 0.8333, 0.1541], ["Si", 0.0, 0.3333, 0.1541], ["C", 1.0, 0.5, 0.1668], ["C", 0.1667, 0.8333, 0.1668], ["C", 0.0, 0.0, 0.1668], ["C", 0.1667, 0.3333, 0.1668], ["C", 0.3333, 0.6667, 0.1668], ["C", 0.3333, 0.1667, 0.1668], ["C", 0.5, 0.5, 0.1668], ["C", 0.6667, 0.8333, 0.1668], ["C", 0.5, 1.0, 0.1668], ["C", 0.6667, 0.3333, 0.1668], ["C", 0.8333, 0.6667, 0.1668], ["C", 0.8333, 0.1667, 0.1668], ["Si", 1.0, 0.5, 0.2054], ["Si", 0.1667, 0.8333, 0.2054], ["Si", 0.0, 0.0, 0.2054], ["Si", 0.1667, 0.3333, 0.2054], ["Si", 0.3333, 0.6667, 0.2054], ["Si", 0.3333, 0.1667, 0.2054], ["Si", 0.5, 0.5, 0.2054], ["Si", 0.6667, 0.8333, 0.2054], ["Si", 0.5, 1.0, 0.2054], ["Si", 0.6667, 0.3333, 0.2054], ["Si", 0.8333, 0.6667, 0.2054], ["Si", 0.8333, 0.1667, 0.2054], ["C", 0.1667, 0.6667, 0.2183], ["C", 0.3333, 0.0, 0.2183], ["C", 0.1667, 0.1667, 0.2183], ["C", 0.3333, 0.5, 0.2183], ["C", 0.5, 0.8333, 0.2183], ["C", 0.5, 0.3333, 0.2183], ["C", 0.6667, 0.6667, 0.2183], ["C", 0.8333, 0.0, 0.2183], ["C", 0.6667, 0.1667, 0.2183], ["C", 0.8333, 0.5, 0.2183], ["C", 0.0, 0.8333, 0.2183], ["C", 0.0, 0.3333, 0.2183], ["H", 0.1667, 0.6667, 0.2401], ["H", 0.3333, 0.0, 0.2401], ["H", 0.1667, 0.1667, 0.2401], ["H", 0.3333, 0.5, 0.2401], ["H", 0.5, 0.8333, 0.2401], ["H", 0.5, 0.3333, 0.2401], ["H", 0.6667, 0.6667, 0.2401], ["H", 0.8333, 0.0, 0.2401], ["H", 0.6667, 0.1667, 0.2401], ["H", 0.8333, 0.5, 0.2401], ["H", 0.0, 0.8333, 0.2401], ["H", 0.0, 0.3333, 0.2401], ["O", 0.4758, 0.8675, 0.7816], ["O", 0.9811, 0.1986, 0.7958], ["La", 0.2904, 0.2953, 0.6922], ["La", 0.1601, 0.4163, 0.8157], ["O", 0.1071, 0.5709, 0.785], ["La", 0.0382, 0.0013, 0.8033], ["O", 0.1587, 0.3478, 0.9656], ["O", 0.5295, 0.3291, 0.9044], ["O", 0.7167, 0.5056, 0.771], ["O", 0.7923, 0.7547, 0.912], ["O", 0.3766, 0.4804, 0.7929], ["Sr", 0.7158, 0.7241, 0.6232], ["O", 0.3155, 0.785, 0.7194], ["O", 0.0376, 0.5137, 0.5919], ["Sr", 0.3031, 0.709, 0.6085], ["O", 0.8305, 0.1742, 0.9646], ["O", 0.8407, 0.1831, 0.5934], ["O", 0.2253, 0.1783, 0.6482], ["O", 0.6431, 0.8407, 0.5927], ["O", 0.0059, 0.4471, 0.8519], ["Sr", 0.4855, 0.7388, 0.6873], ["La", 0.9895, 0.37, 0.9313], ["O", 0.0064, 0.5256, 0.9671], ["La", 0.6898, 0.5103, 0.6865], ["La", 0.7471, 0.4065, 0.8771], ["O", 0.6362, 0.2155, 0.8448], ["O", 0.1377, 0.9106, 0.6883], ["O", 0.2584, 0.5734, 0.9137], ["La", 0.5664, 0.0074, 0.8709], ["O", 0.445, 0.9114, 0.9132], ["Sr", 0.9544, 0.194, 0.8652], ["O", 0.3564, 0.1611, 0.9661], ["O", 0.8631, 0.6453, 0.6552], ["O", 0.4998, 0.9892, 0.9684], ["O", 0.6508, 0.3276, 0.5939], ["Sr", 0.8297, 0.2388, 0.6901], ["Sr", 0.761, 0.7432, 0.7555], ["O", 0.7157, 0.7369, 0.7055], ["O", 0.9972, 0.9569, 0.7512], ["Sr", 0.3246, 0.6288, 0.7563], ["Sr", 0.8099, 0.9771, 0.9335], ["O", 0.7042, 0.5706, 0.8491], ["La", 0.1834, 0.6515, 0.8756], ["La", 0.9281, 0.9313, 0.6868], ["O", 0.035, 0.1822, 0.6983], ["O", 0.7857, 0.1844, 0.7462], ["La", 0.4428, 0.3275, 0.6229], ["Sr", 0.2014, 0.9397, 0.7381], ["La", 0.5558, 0.1737, 0.9361], ["Sr", 0.7226, 0.042, 0.8019], ["Sr", 0.8608, 0.5559, 0.8142], ["Sr", 0.2131, 0.2071, 0.9363], ["Sr", 0.6546, 0.0305, 0.6236], ["Sr", 0.0983, 0.6676, 0.6826], ["La", 0.2706, 0.8247, 0.8097], ["O", 0.6865, 0.3578, 0.9666], ["Sr", 0.5556, 0.6671, 0.8227], ["O", 0.3159, 0.144, 0.5926], ["La", 0.4058, 0.0331, 0.6763], ["O", 0.5856, 0.2803, 0.6579], ["O", 0.4775, 0.5017, 0.6641], ["O", 0.626, 0.8092, 0.9654], ["O", 0.7371, 0.9538, 0.8544], ["O", 0.777, 0.8474, 0.7993], ["O", 0.1713, 0.8143, 0.5912], ["O", 0.7425, 0.2097, 0.9029], ["O", 0.8391, 0.9701, 0.6475], ["O", 0.0001, 0.986, 0.9638], ["La", 0.8533, 0.4623, 0.6211], ["O", 0.4014, 0.1635, 0.7192], ["O", 0.3228, 0.6525, 0.8389], ["O", 0.8785, 0.4832, 0.7067], ["O", 0.3398, 0.935, 0.8521], ["O", 0.191, 0.3475, 0.5926], ["O", 0.4845, 0.4951, 0.9651], ["O", 0.1843, 0.8226, 0.9658], ["O", 0.9512, 0.3551, 0.6485], ["Sr", 0.3763, 0.1737, 0.8389], ["O", 0.9665, 0.5636, 0.9046], ["Sr", 0.551, 0.5571, 0.9196], ["Sr", 0.4498, 0.3457, 0.7634], ["O", 0.5944, 0.0108, 0.6899], ["O", 0.1488, 0.1798, 0.84], ["O", 0.3346, 0.8023, 0.6536], ["Sr", 0.5392, 0.0215, 0.7394], ["La", 0.0276, 0.2091, 0.6254], ["La", 0.3638, 0.7567, 0.9461], ["O", 0.3461, 0.4442, 0.7292], ["O", 0.9925, 0.0065, 0.5932], ["O", 0.4741, 0.9699, 0.5923], ["O", 0.0155, 0.1864, 0.9109], ["Sr", 0.8605, 0.8094, 0.8645], ["O", 0.5087, 0.5217, 0.5934], ["Sr", 0.9505, 0.7046, 0.9409], ["O", 0.0343, 0.7974, 0.8253], ["Sr", 0.0109, 0.1888, 0.7472], ["Sr", 0.122, 0.9407, 0.6222], ["Sr", 0.8821, 0.4381, 0.7532], ["O", 0.8452, 0.6613, 0.5936], ["O", 0.2861, 0.0523, 0.7909]]}, "definitions": "The barrier for holes is the channel's valence edge less the insulator's, and that for electrons is the insulator's conduction edge less the channel's. By our own rule, the glass's valence edge passes over one filled level for every 20 anions, which in oxides usually puts it 0.2 to 0.7 eV under the highest, and with nitrogen can put it further. Its conduction edge passes over up to as many empty levels that are spread over fewer than ten atoms.", "run_times": ["r²SCAN and HSE06 on the channel's crystal (8 atoms): 8 s on 16 vCPUs (Intel Xeon).", "melt, quench and vibrations of the glass with PET-MAD, 6 runs (99 atoms): 1,492 to 2,119 s each on 4 vCPUs (AMD EPYC).", "r²SCAN relaxation of the glass in the DFT code, 6 runs (99 atoms): 334 to 785 s each on 16 vCPUs (AMD EPYC, Intel Xeon).", "levels of the glass in the DFT code, once with HSE06 and twice with dielectric-dependent PBE0, 6 runs (99 atoms): 349 to 978 s each on 16 vCPUs (AMD EPYC, Intel Xeon).", "melt and quench of the insulator on the channel with PET-MAD, 10 runs (268 atoms): 1,048 to 1,860 s each on 16 vCPUs (AMD EPYC).", "r²SCAN relaxation of the stack in the DFT code, 10 runs (364 atoms): 319 to 863 s each on 16 vCPUs (Intel Xeon)."]}